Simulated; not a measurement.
{"material": "amorphous Al₅₃Si₃₄Y₁₃ oxide", "family": "silicate glasses and oxynitrides", "design": {"base": "Al", "second": "Y", "second_percent": 13, "third": "Si", "third_percent": 34, "fourth": null, "fourth_percent": 0, "nitrogen": 0}, "nominal_atomic_percent": {"Al": 19.85, "O": 62.55, "Si": 12.73, "Y": 4.87}, "method": "One cell of this glass, which learned potentials quenched from the melt and DFT then relaxed. One cell's values scatter about the glass's. Springs kept the hot anions from pairing. So fast a quench leaves more disorder than a real glass has, and the composition may really crystallise or unmix. VASP then calculated the cells in r²SCAN+rVV10 at one k-point, without spin. A cell counts as relaxed if no force is over 0.15 eV/Å. A learned potential proposes how the ions follow a strain or a field, and directions in which it slides are pinned. That can leave one cell's modulus a fifth too high. The moduli are Voigt's averages, an upper bound. Neighbours are counted within 1.32 times the cation's usual distance to its three nearest anions, and their means are over the cations. The mean bond length averages each kind of bond's median. The formation energy is from the elements' crystals and molecules, whose runs had their own cutoff and k-meshes, with no correction. The electrons' responses are plain r²SCAN's. The spectrum is of independent electrons on a finer mesh, with the empty bands raised by HSE06's shift. Tauc's line is fitted where α is 30,000 to 200,000 per cm, and no gap is given where it ends well below the cells' lowest transitions. The index is at 633 nm, from ε∞ in a finite field, with that spectrum's dispersion.", "check_against_measurements": {"summary": "Against measurements on dense films and bulk glasses of oxides and oxynitrides, this method's mean error, and its root-mean-square error in a change, were: density 1% low and 5% (45 cases); Young's modulus 18% low and 21% (29 cases); index 1% high and 3% (34 cases); dielectric constant κ 3% low and 37% (76 cases); Tauc gap 13% low and 23% (31 cases, and 1 with no value). Over amorphous materials of all sorts, they were 1% high and 2% for 50 bond lengths, and 1% high and 13% for 53 coordination numbers. No formation energy or thermal conductivity was compared.", "properties": {"density": {"bar": "met", "least_change_taken_as_resolved": "12%"}, "Young's modulus": {"bar": "missed, with an error in a change of 21% (23% among films), against a bar of 11% and 64% for predicting no change", "least_change_taken_as_resolved": "26%"}, "refractive index": {"bar": "missed, with an error in a change of 4.1% among films, against a bar of 3.5% and 19% for predicting no change", "least_change_taken_as_resolved": "7%"}, "dielectric constant κ": {"bar": "missed, with an error in a change of 37% (45% among films), against a bar of 15% and 90% for predicting no change", "least_change_taken_as_resolved": "45%"}, "Tauc gap": {"bar": "missed, with an error in a change of 23%, against a bar of 9% and 39% for predicting no change", "least_change_taken_as_resolved": "26%"}, "mean bond length": {"bar": "missed, with an error in a change of 2.7% among films, against a bar of 2% and 22% for predicting no change", "least_change_taken_as_resolved": "4%"}, "mean coordination number": {"bar": "missed, with an error in a change of 13% (15% among films), against a bar of 10% and 69% for predicting no change", "least_change_taken_as_resolved": "17%"}}}, "atoms_in_the_cell": {"Al": 21, "O": 65, "Si": 13, "Y": 5}, "density_g_per_cm3": 3.248, "youngs_modulus_gpa": 116.258, "mean_coordination": 4.538, "mean_bond_length_angstrom": 1.84, "formation_energy_ev_per_atom": -3.205, "bulk_modulus_gpa": 92.104, "shear_modulus_gpa": 45.074, "failures": [], "structure_from_the_learned_potential": {"cubic_cell_side_angstrom": 10.734, "positions_angstrom": {"Al": [[9.125, 2.408, 1.467], [4.507, 8.583, 4.948], [9.002, 1.05, 7.043], [6.785, 7.621, 3.449], [5.715, 5.284, 5.748], [0.75, 9.811, 6.992], [10.626, 0.923, 4.155], [8.2, 5.605, 1.067], [1.829, 9.044, 4.769], [10.545, 4.892, 2.875], [4.63, 9.201, 1.704], [2.804, 6.97, 6.472], [2.808, 4.118, 1.4], [6.988, 3.27, 7.667], [5.846, 8.003, 7.587], [2.59, 1.05, 8.015], [9.176, 7.758, 2.864], [9.166, 3.106, 9.633], [0.418, 9.83, 1.988], [8.302, 7.094, 6.217], [6.382, 3.565, 0.801]], "O": [[1.097, 1.958, 8.443], [7.798, 6.749, 2.262], [2.629, 6.698, 8.491], [5.166, 8.4, 3.23], [5.567, 9.516, 8.488], [3.394, 10.07, 4.983], [6.967, 3.908, 6.013], [1.496, 5.712, 5.692], [5.82, 9.349, 0.473], [7.485, 0.599, 4.18], [9.779, 10.358, 3.199], [2.999, 7.586, 4.575], [10.564, 6.635, 2.904], [3.146, 1.821, 4.017], [10.026, 4.536, 4.539], [4.281, 8.034, 6.67], [3.056, 1.65, 6.47], [0.818, 10.554, 5.352], [6.132, 0.842, 9.97], [8.03, 1.015, 1.735], [6.44, 3.72, 2.575], [5.96, 5.967, 4.014], [7.268, 4.638, 8.709], [3.401, 8.152, 1.019], [9.627, 1.632, 5.528], [2.394, 4.133, 8.101], [6.249, 7.145, 9.097], [9.143, 4.308, 1.945], [4.69, 5.103, 9.157], [9.94, 2.257, 3.086], [10.505, 4.149, 9.156], [5.327, 1.05, 5.358], [5.471, 2.561, 8.143], [0.407, 3.711, 6.62], [2.526, 4.785, 10.563], [4.109, 5.015, 2.195], [6.599, 6.648, 6.49], [1.203, 10.105, 0.402], [8.247, 8.356, 7.438], [6.14, 9.259, 5.437], [7.42, 0.452, 6.774], [4.728, 3.939, 4.58], [9.887, 8.612, 1.343], [1.059, 7.209, 0.296], [9.232, 6.383, 10.68], [4.973, 2.952, 0.09], [4.038, 5.505, 6.383], [7.982, 9.808, 9.635], [6.564, 5.307, 0.331], [3.842, 0.017, 2.144], [10.169, 2.111, 0.072], [8.555, 2.392, 8.116], [1.241, 0.675, 2.724], [1.292, 8.842, 3.127], [1.503, 4.651, 2.472], [7.943, 3.119, 0.176], [1.384, 8.301, 6.379], [7.665, 9.12, 2.724], [9.655, 6.068, 6.624], [3.505, 1.339, 9.447], [8.347, 7.582, 4.531], [9.899, 10.35, 7.718], [2.707, 2.352, 1.47], [1.955, 10.194, 8.217], [10.232, 8.432, 9.364]], "Si": [[3.76, 0.893, 5.215], [5.043, 1.937, 9.565], [6.609, 0.054, 5.478], [10.247, 7.598, 0.071], [3.099, 5.264, 9.132], [2.806, 1.136, 2.565], [8.166, 10.62, 2.849], [8.995, 9.169, 8.581], [6.337, 9.974, 9.83], [5.273, 4.666, 3.251], [10.708, 5.156, 5.889], [6.21, 5.615, 9.447], [0.844, 3.551, 8.173]], "Y": [[2.854, 3.911, 5.703], [1.405, 1.38, 10.649], [2.366, 8.532, 9.907], [8.285, 3.045, 4.362], [2.12, 6.956, 2.408]]}}, "structure_relaxed_by_dft": {"cubic_cell_side_angstrom": 10.73, "positions_angstrom": {"Al": [[9.121, 2.41, 1.47], [4.506, 8.58, 4.953], [9.011, 1.066, 7.044], [6.788, 7.617, 3.447], [5.712, 5.282, 5.752], [0.743, 9.796, 6.987], [10.624, 0.915, 4.155], [8.198, 5.594, 1.065], [1.827, 9.03, 4.764], [10.546, 4.877, 2.878], [4.633, 9.197, 1.707], [2.806, 6.965, 6.475], [2.808, 4.107, 1.402], [6.994, 3.274, 7.663], [5.849, 8.011, 7.571], [2.583, 1.039, 8.007], [9.176, 7.748, 2.864], [9.166, 3.114, 9.636], [0.412, 9.82, 1.991], [8.297, 7.099, 6.218], [6.377, 3.561, 0.801]], "O": [[1.087, 1.948, 8.427], [7.797, 6.736, 2.263], [2.619, 6.693, 8.486], [5.174, 8.408, 3.235], [5.586, 9.527, 8.473], [3.388, 10.065, 4.968], [6.972, 3.911, 6.007], [1.499, 5.71, 5.695], [5.821, 9.357, 0.473], [7.484, 0.585, 4.181], [9.773, 10.352, 3.189], [3.004, 7.581, 4.571], [10.555, 6.619, 2.89], [3.14, 1.829, 4.012], [10.016, 4.536, 4.539], [4.276, 8.037, 6.673], [3.055, 1.643, 6.469], [0.809, 10.532, 5.345], [6.137, 0.856, 9.968], [8.017, 1.027, 1.739], [6.444, 3.72, 2.577], [5.958, 5.976, 4.013], [7.259, 4.64, 8.707], [3.406, 8.145, 1.023], [9.633, 1.632, 5.523], [2.396, 4.121, 8.11], [6.249, 7.153, 9.085], [9.145, 4.303, 1.943], [4.684, 5.111, 9.162], [9.943, 2.25, 3.084], [10.506, 4.153, 9.16], [5.324, 1.049, 5.341], [5.471, 2.57, 8.136], [0.401, 3.714, 6.619], [2.522, 4.796, 10.574], [4.109, 5.008, 2.193], [6.595, 6.655, 6.481], [1.201, 10.091, 0.409], [8.24, 8.368, 7.428], [6.14, 9.254, 5.459], [7.421, 0.488, 6.773], [4.735, 3.941, 4.584], [9.88, 8.602, 1.338], [1.06, 7.205, 0.292], [9.223, 6.374, 10.669], [4.963, 2.955, 0.092], [4.038, 5.504, 6.389], [7.988, 9.816, 9.637], [6.557, 5.306, 0.334], [3.847, 0.017, 2.144], [10.164, 2.111, 0.072], [8.56, 2.404, 8.119], [1.24, 0.66, 2.733], [1.28, 8.824, 3.126], [1.51, 4.635, 2.488], [7.94, 3.128, 0.173], [1.39, 8.291, 6.379], [7.665, 9.109, 2.715], [9.647, 6.071, 6.628], [3.503, 1.331, 9.439], [8.35, 7.583, 4.53], [9.893, 10.352, 7.713], [2.692, 2.342, 1.459], [1.942, 10.182, 8.219], [10.222, 8.427, 9.355]], "Si": [[3.755, 0.893, 5.207], [5.036, 1.941, 9.558], [6.608, 0.058, 5.486], [10.242, 7.587, 0.064], [3.09, 5.26, 9.134], [2.801, 1.133, 2.562], [8.158, 10.612, 2.841], [8.993, 9.177, 8.575], [6.344, 9.983, 9.826], [5.275, 4.668, 3.251], [10.701, 5.159, 5.887], [6.205, 5.623, 9.446], [0.843, 3.547, 8.171]], "Y": [[2.858, 3.909, 5.708], [1.394, 1.364, 10.632], [2.365, 8.523, 9.903], [8.281, 3.039, 4.359], [2.122, 6.948, 2.402]]}}, "run_times": ["melt and quench on the learned potential PET-MAD-S 1.6 (with VASP's single points, to correct its pressure), 6 runs (96 to 104 atoms): 2,570 to 10,517 s each on 4 vCPUs (AMD EPYC, Intel Xeon).", "r²SCAN+rVV10 relaxation in VASP, 6 runs (96 to 104 atoms): 221 to 573 s each on 16 vCPUs (AMD EPYC, Intel Xeon).", "r²SCAN response to a field in VASP, 4 runs (96 to 99 atoms): 1,222 to 1,649 s each on 16 vCPUs (AMD EPYC).", "r²SCAN+rVV10 force constants in VASP, 4 runs (96 to 99 atoms): 440 to 637 s each on 16 vCPUs (AMD EPYC, Intel Xeon).", "r²SCAN+rVV10 elastic constants in VASP, with no result: 882 s on 16 vCPUs (AMD EPYC).", "HSE06 levels in VASP, 4 runs (96 to 99 atoms): 152 to 448 s each on 16 vCPUs (AMD EPYC, Intel Xeon).", "r²SCAN optical spectrum in VASP, 4 runs (96 to 99 atoms): 514 to 757 s each on 16 vCPUs (AMD EPYC).", "r²SCAN+rVV10 elastic constants in VASP, 5 runs (96 to 104 atoms): 660 to 1,057 s each on 16 vCPUs (AMD EPYC)."]}